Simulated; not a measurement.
{"formula": "Ba3SrTa2O9", "space_group": "P6_3/mmc", "property": "electric field gradients and quadrupole couplings", "method": {"name": "r²SCAN", "program": "dft", "known_error": "In our tests on 74 crystals, 83 quadrupole couplings of various elements lay typically 10% from the measured ones, and within 25% four times in five, though small ones can be far off."}, "notes": ["The gradients are for atoms at rest. Vzz is the tensor's principal value of largest size. A coupling is the size of eQVzz/h, for the isotope's tabulated quadrupole moment Q (Stone, IAEA, INDC(NDS)-0833, 2021). A site's number counts its element's sites in the structure's order.", "Spin–orbit coupling is left out, which can move the gradients at and beside Ta. In our tests it moved some heavy elements' by next to nothing, and Bi's in Bi₂Se₃ by over half.", "The remaining notes are on the crystal's structure and ground state.", "A real form can lie above another if it is made at high pressure or temperature. DFT can also misrank two forms, as r²SCAN puts rutile above anatase, and hcp Co above bcc.", "In a wide-gap oxide of Ti, V, Nb, Ta, Mo or W, the gap in r²SCAN is typically 0 to 15% below the measured edge of absorption, by our tests."], "caution": "Some of these results are doubtful; see the notes after them.", "structure": {"cell": {"a": 6.025, "c": 15.852}, "sites": [["Ba", "2b", 0, 0, 0.25], ["Ba", "4f", "1/3", "2/3", 0.1237], ["Sr", "2a", 0, 0, 0], ["Ta", "4f", "1/3", "2/3", 0.6564], ["O", "6h", 0.5178, 0.0356, 0.25], ["O", "12k", 0.1731, 0.3462, 0.6021]], "relaxed_in": "r²SCAN", "starting_structure": "a calculated one from the Materials Project"}, "values": {"sites": {"Ba1": {"Vzz_1e21_V_per_m2": -1.72, "asymmetry": 0.0, "isotope": "137Ba", "quadrupole_coupling_size_MHz": 9.83, "highest_NQR_line_MHz": 4.91}, "Ba2": {"Vzz_1e21_V_per_m2": 7.48, "asymmetry": 0.0, "isotope": "137Ba", "quadrupole_coupling_size_MHz": 42.7, "highest_NQR_line_MHz": 21.4}, "Sr": {"Vzz_1e21_V_per_m2": -10.4, "asymmetry": 0.0, "isotope": "87Sr", "quadrupole_coupling_size_MHz": 76.5, "highest_NQR_line_MHz": 12.7}, "Ta": {"Vzz_1e21_V_per_m2": 14.3, "asymmetry": 0.0, "isotope": "181Ta", "quadrupole_coupling_size_MHz": 1093, "highest_NQR_line_MHz": 234}, "O1": {"Vzz_1e21_V_per_m2": 2.42, "asymmetry": 0.97, "isotope": "17O", "quadrupole_coupling_size_MHz": 1.5, "highest_NQR_line_MHz": 0.398}, "O2": {"Vzz_1e21_V_per_m2": -2.45, "asymmetry": 0.39, "Vzz_axis": "towards a neighbouring Ta", "isotope": "17O", "quadrupole_coupling_size_MHz": 1.51, "highest_NQR_line_MHz": 0.442}}}, "ground_state": {"method": "r²SCAN", "program": "dft", "energy_above_hull_meV_per_atom": 15, "magnetic_order": "none"}, "notes_on_the_results": {"notes": ["By Löwdin's projections, O1's p orbital along the axis of Vzz holds 1.63 electrons, and the two across it 1.70 each on average; O2's p orbital along the axis of Vzz holds 1.66 electrons, and the two across it 1.64 each on average. These counts move charge from anions to cations, so they compare only between sites with like neighbours, and to about 0.03 electron. In our tests an imbalance of under 0.2 electron followed the gradient poorly.", "Where the asymmetry is near 1, Vzz's sign and axis say little.", "The remaining notes are on the crystal's structure and ground state.", "The crystal lies 15 meV per atom above another structure of this formula, a measured one (COD 2020162) in space group P6_3/m."]}, "run_times": {"this_property": ["r²SCAN single point with electric field gradients (30 atoms, 108 k-points): 26 s on 4 vCPUs (AMD EPYC).", "r²SCAN single point (30 atoms, 108 k-points): 37 s on 4 vCPUs (AMD EPYC).", "Together these used 4.2 vCPU-minutes."]}}